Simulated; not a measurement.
{"formula": "Th2Hg", "space_group": "I4/mcm", "property": "orbital make-up of the electronic states", "method": {"name": "r²SCAN, with Löwdin's projections of the states", "program": "our DFT code", "known_error": "In our tests on 61 crystals, our DFT code and VASP agreed within 0.05 eV on a centre and 1 point on a share nine times in ten, but another choice of orbitals often changes a share by 10 to 60% of itself, and typically moves a centre by 0.1 eV, or by 0.3 for an early metal's d and 0.7 for a metal's p."}, "notes": ["Our DFT code projects the states on free atoms' orbitals, made orthogonal by Löwdin's method, and our own script averages over energy, so counts and shares are approximate.", "A shell's centre is the mean energy of the middle 80% of its filled states, over all its element's atoms, and its marks are the means around their 10% and 90% points. Its count includes its share of the bonds, so a formally empty shell has one too.", "Energies are from the Fermi level, and states are counted down to −12 eV, or −17 for Th 6d and Hg 5d. A shell may have gaps between its marks, so its centre is a mean and needn't be a level. Weight in a distant band can pull a mark far out, and the centre too.", "Densities of states are of both spins, and are converged to about 5%, except beside narrow peaks and in dips. Those at the Fermi level are averaged over about 0.1 eV, so beside a steep edge they take in its tail.", "The rest of the states lies in shells that aren't named, such as most elements' outer s, or in no orbital, as between the atoms. Most metals' empty p shells aren't projected on, so their neighbours' counts and shares take in part of that weight.", "The d shell of Th is wide enough to take in part of the neighbours' states, so its weight in the filled states and at the Fermi level can be too high.", "The f shell of Th is empty in the free atom, so its count is mixed in from other states, and its weight in the filled states and at the Fermi level depends much on the projection.", "These states are calculated without spin–orbit coupling, which would split Hg 5d, Th 5f and Th 6d."], "values": {"filled_shells": {"Th 6d": {"electrons_per_atom": 3.1, "centre_eV": -1.26, "lower_mark_eV": -4.4, "upper_mark_eV": -0.2}, "Th 5f": {"electrons_per_atom": 0.4, "centre_eV": -0.77, "lower_mark_eV": -4.0, "upper_mark_eV": -0.1}, "Hg 5d": {"electrons_per_atom": 9.8, "centre_eV": -7.78, "lower_mark_eV": -8.4, "upper_mark_eV": -7.3}}, "states_at_the_fermi_level_per_eV_per_atom": 1.05, "mean_states_per_eV_per_atom_in_ranges_from_the_fermi_level": {"−1.5 to 0 eV": 1.23, "−0.3 to 0 eV": 1.45, "0 to 0.3 eV": 0.9, "0 to 1.5 eV": 1.25}, "shares_at_the_fermi_level_percent": {"Th 6d": 63, "Th 5f": 18, "Hg 5d": 1, "the rest": 18}, "states_at_the_fermi_level_per_eV_per_atom_of_its_element": {"Th 6d": 0.99, "Th 5f": 0.29, "Hg 5d": 0.034}}, "structure": {"cell": {"a": 7.778, "c": 5.876}, "sites": [["Th", "8h", 0.1538, 0.6538, 0], ["Hg", "4a", 0, 0, 0.25]], "relaxed_in": "r²SCAN", "starting_structure": "a measured one from the Crystallography Open Database"}, "ground_state": {"method": "r²SCAN", "program": "our DFT code", "energy_above_hull_meV_per_atom": 0, "magnetic_order": "none"}, "notes_on_the_results": {"notes": ["Within 1.5 eV of the Fermi level the density of states, per eV and atom and averaged over about 0.1 eV, is highest (2.40) at the upper end of that range. Within 1.5 eV of the Fermi level it is lowest (0.69) at the lower end of that range."]}, "run_times": {"this_property": ["Our DFT code, r²SCAN single point with density of states (6 atoms, 8×8×8 k-mesh, 14×14×14 k-mesh for the density of states): 15 s on 16 vCPUs (AMD EPYC)."]}}